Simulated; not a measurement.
{"formula": "SnP2N4", "space_group": "Cmm2", "property": "surface energy and band edges", "of": {"face": "(0 1 0)", "terminations": ["2 P, with SnN3 at 0.24 Å beneath it as cut", "SnN2, with 2 P at 1.46 Å beneath it as cut"]}, "method": {"name": "r²SCAN on a slab", "program": "dft"}, "notes": ["The cut breaks 4.1 P–N (1.58 to 1.64 Å) and 2.1 Sn–N (2.26 Å) bonds per nm², for the two new faces together.", "The slab's two sides differ, so its energy and stress are their means, and any pair of numbers is in the order of the terminations.", "The slab is bare and stoichiometric. A learned potential (PET-OMat) chose its cut.", "The values leave out spin–orbit coupling.", "The remaining notes are on the crystal's structure and ground state.", "The gap in r²SCAN is typically 20 to 30% too narrow, by our tests."], "caution": "Some of these results are doubtful; see the notes after them.", "values": {"mean_surface_energy_J_per_m2": null, "ionisation_energy_eV": null, "electron_affinity_eV": null}, "structure": {"cell": {"a": 11.743, "b": 11.845, "c": 8.249}, "sites": [["Sn", "4d", 0.1478, 0, 0], ["Sn", "4e", 0, 0.1492, 0.2921], ["Sn", "4e", 0, 0.349, 0.7813], ["P", "4c", 0.25, 0.25, 0.3981], ["P", "4c", 0.25, 0.25, 0.8948], ["P", "8f", 0.124, 0.3778, 0.1465], ["P", "8f", 0.1284, 0.1237, 0.6404], ["N", "4d", 0.1421, 0, 0.7278], ["N", "4d", 0.3571, 0, 0.2188], ["N", "4e", 0, 0.1443, 0.5646], ["N", "4e", 0, 0.3536, 0.0592], ["N", "8f", 0.1364, 0.2158, 0.7915], ["N", "8f", 0.1377, 0.2791, 0.2833], ["N", "8f", 0.2168, 0.1399, 0.4991], ["N", "8f", 0.2179, 0.3633, 0.9974]], "relaxed_in": "r²SCAN", "starting_structure": "a calculated one from the Open Quantum Materials Database", "slab": {"atoms": 126, "thickness_A": 17.8, "surface_cell": {"a": 8.25, "b": 11.74, "gamma": 90.0}}}, "ground_state": {"method": "r²SCAN", "program": "dft", "energy_above_hull_meV_per_atom": 0, "magnetic_order": "none"}, "notes_on_the_results": {"notes": ["As cut, the slab has an electric field inside, from a polar cut or from charge that passes between its sides, and it wasn't relaxed. Another termination of this face needn't have one. Such a field tilts a slab's levels, and makes its energy depend on its thickness. So its figures are unreliable, and none is given as a value."], "on_the_method": {"known_error": "None applies, since it gives no value."}}, "run_times": {"this_property": ["The learned potential PET-OMat, first guess at the structure, which DFT may not use (42 atoms): 15 s on 4 vCPUs (AMD EPYC).", "The learned potential PET-OMat, screening and relaxations of candidate slabs, 4 runs (at most 128 atoms): from 1.9 min (1 face) to 10 min (12 faces) on 16 vCPUs, summing to 18 min.", "r²SCAN single point, 23 runs: from 24 s (84 atoms, 4 k-points, cell with vacuum) to 4.9 min (126 atoms, 35 k-points, cell with vacuum) on 16 vCPUs, summing to 40 min.", "r²SCAN single point, 4 runs (42 atoms): from 35 s (3×3×3 k-mesh) to 48 s (30 k-points) on 4 vCPUs (Intel Xeon), summing to 2.6 min.", "r²SCAN relaxation in a fixed cell, 6 runs (cell with vacuum): from 21 s (84 atoms, 4 k-points, 6 steps) to 91 s (84 atoms, 4 k-points, 11 steps) on 16 vCPUs, summing to 5.5 min.", "r²SCAN single point with band energies, 3 runs (126 atoms, cell with vacuum): from 2.6 min (6 k-points, bands at 14 k-points) to 3.5 min (9 k-points, bands at 20 k-points) on 16 vCPUs, summing to 9.1 min.", "r²SCAN single point with band energies (42 atoms, 3×3×3 k-mesh, bands at 1 k-point): 61 s on 4 vCPUs (Intel Xeon).", "HSE06 single point with band energies, 2 runs (42 atoms, 3×3×3 k-mesh): 39 s (bands at 1 k-point) and 60 s (bands at 4 k-points) on 32 vCPUs.", "HSE06 single point, 3 runs (84 atoms, 4 k-points, cell with vacuum): 2.1 to 3.6 min each on 16 vCPUs, summing to 8.0 min.", "Together these used 23 vCPU-hours.", "These runs were for 7 cuts of its faces together."]}}